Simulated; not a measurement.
{"formula": "Hf3GeB", "space_group": "Cmcm", "property": "relaxed structure and formation energy", "method": {"name": "r²SCAN", "program": "dft", "known_error": "On alloys and other crystals with few anions or none in our tests, it missed measured formation enthalpies by 0.05 eV per atom and volumes by 1.5% on average. Its competing phases and elements may have used any of our builds. Put on one zero, their energies agreed within 0.13 meV per atom in nine of ten, but about one magnetic run in fifty ended in another state."}, "notes": ["A learned potential took the relaxation's first steps, and DFT finished it. No distortion of lower symmetry was looked for, except any that an order of spins or orbitals brings, so the crystal may be unstable against one.", "The values with spin–orbit coupling rest on a further run, with no atom moved. All the others leave it out.", "The hull is built from a list of measured and predicted phases of these elements, in the same method. Most of those were relaxed by a learned potential and then loosely by DFT, which in a few left the potential's cell as it was.", "In our tests the cohesive energies of 22 transition metals missed by 0.4 eV per atom on average, and a compound carries its elements' errors in proportion.", "The states at the Fermi level are averaged over about 0.1 eV.", "A label such as Hf1 counts that element's sites, in the structure's order.", "Our list of phases has no other structure of this formula, so none was compared."], "values": {"formation_energy_eV_per_atom": -0.683, "energy_above_hull_meV_per_atom": 69, "cohesive_energy_eV_per_atom": 6.51, "band_gap_eV": 0.0, "states_at_fermi_level_per_eV_per_atom": 0.49, "unenhanced_sommerfeld_coefficient_mJ_per_K2_per_mol_of_atoms": 1.15, "density_g_per_cm3": 11.77, "volume_Å3_per_atom": 17.46, "magnetic_order": "none", "formation_energy_with_spin_orbit_eV_per_atom": -0.686, "band_gap_with_spin_orbit_eV": 0.0, "states_at_fermi_level_with_spin_orbit_per_eV_per_atom": 0.49, "dimensions_of_bonding": 3, "is_polar": false, "nearest_neighbours_Å": {"Hf–B": 2.32, "Hf–Ge": 2.8}, "neighbours": {"Hf1": "2 B at 2.32 Å (149° apart), 3 Ge (2 at 2.80 and 1 at 3.29 Å) and 10 Hf (4 at 3.28, 4 at 3.34 and 2 at 3.58 Å)", "Hf2": "2 B at 2.36 Å (98° apart), 3 Ge (2 at 2.80 and 1 at 2.98 Å) and 10 Hf at 3.09 to 3.58 Å", "Ge": "9 Hf (6 at 2.80, 2 at 2.98 and 1 at 3.29 Å)", "B": "6 Hf (2 at 2.32 and 4 at 2.36 Å) [BHf₆ octahedron, angles 82 to 98°]"}, "shortest_distances_of_other_pairs_Å": {"Ge–Ge": 3.58}, "lowest_mixture_of_other_formulas": [{"formula": "Hf2Ge", "space_group": "I4/mcm", "share_of_atoms": 0.6, "formation_energy_eV_per_atom": -0.718, "structure_is_from": "the Materials Project"}, {"formula": "HfB2", "space_group": "P6/mmm", "share_of_atoms": 0.3, "formation_energy_eV_per_atom": -1.07, "structure_is_from": "the Materials Project"}, {"formula": "Hf", "share_of_atoms": 0.1}], "energy_above_that_mixture_meV_per_atom": 69}, "structure": {"cell": {"a": 3.581, "b": 10.889, "c": 8.954}, "sites": [["Hf", "4c", 0, 0.0565, 0.25], ["Hf", "8f", 0, 0.3643, 0.0501], ["Ge", "4c", 0, 0.7545, 0.25], ["B", "4a", 0, 0, 0]], "relaxed_in": "r²SCAN", "before_relaxation": {"source": "a calculated one from the Open Quantum Materials Database", "space_group": "Cmcm", "cell": {"a": 3.571, "b": 10.977, "c": 8.992}, "sites": [["Hf", "4c", 0, 0.0549, 0.25], ["Hf", "8f", 0, 0.3645, 0.0495], ["Ge", "4c", 0, 0.7535, 0.25], ["B", "4a", 0, 0, 0]]}}, "notes_on_the_results": {"notes": ["The formation energy is relative to hcp Hf, diamond Ge and α-rhombohedral B.", "No lower state came from starting with parallel spins."]}, "run_times": {"relaxation_and_ground_state": ["The learned potential PET-MAD, first guess at the structure, which DFT may not use (10 atoms): 11 s on 4 vCPUs (AMD EPYC).", "r²SCAN single point, 5 runs (10 atoms): from 25 s (192 k-points, light settings) to 78 s (576 k-points) on 4 vCPUs (Intel Xeon), summing to 4.2 min.", "r²SCAN relaxation, 2 runs (10 atoms): 21 s (288 k-points, 6 steps) and 22 s (576 k-points, 5 steps) on 16 vCPUs (Intel Xeon).", "r²SCAN single point with band energies (10 atoms, 288 k-points, bands at 217 k-points): 19 s on 16 vCPUs (Intel Xeon).", "r²SCAN single point with density of states (10 atoms, 108 k-points, 864-point k-mesh for the density of states): 9 s on 16 vCPUs (Intel Xeon).", "r²SCAN+SOC single point with density of states (10 atoms, 108 k-points, 864-point k-mesh for the density of states): 41 s on 16 vCPUs (Intel Xeon).", "Together these used 47 vCPU-minutes."]}}